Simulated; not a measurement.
{"formula": "ZnInGaO4", "space_group": "R3m", "property": "point defect", "of": {"defect": "Si on Ga's site"}, "method": {"name": "HSE06 supercell at one k-point, with the atoms relaxed from where r²SCAN left them after a search in PBEsol, and corrected for its size, with r²SCAN's changes of energy in a larger supercell of 175 atoms", "program": "VASP 6.6.1, with our DFT code for the band gap and the permittivities, and pydefect 0.10.1 for the correction", "known_error": "Twenty donors' levels were 0.13 eV from measured ones on average, but the eight deeper than 0.1 eV were 0.3 off and the worst 1.2; those tests had no larger supercell and no relaxation in the hybrid."}, "notes": ["Charges from +1 to −1 were calculated, in a supercell of 63 atoms whose images lie 9.9 Å apart. There, at one mean-value k-point, away from Γ, VASP relaxed nine defect structures with PBEsol, and then, with r²SCAN, the best at each charge that the defect held. A relaxation stops, often at its first step in the second functional, once it is predicted to gain under 4 meV more in the first or 8 meV in the second, and that gain is counted. One that runs out of steps may have up to 50 meV left. The size correction (after Kumagai and Oba) uses a static permittivity of 9.4 to 13.0 by axis.", "A DX centre isn't ruled out, since the search has missed that deep state of charge −1 in other such donors. Only the nearest neighbours are listed, so longer bonds may be left out.", "The remaining notes are on the crystal's structure and ground state.", "The gap of an oxide of Zn, Cd, In or tetravalent Sn in r²SCAN is often half the real one."], "caution": "Some of these results are doubtful; see the notes after them.", "values": {"host_band_gap_eV": 3.03, "stable_charges": [1, 0], "further_charges_may_be_stable": true, "transition_levels": [{"charges": "+1/0", "above_valence_band_eV": 3.0, "below_conduction_band_eV": 0.03, "kind": "shallow donor"}]}, "structure": {"cell": {"a": 3.311, "c": 25.764}, "sites": [["Zn", "3a", 0, 0, 0], ["In", "3a", 0, 0, 0.2157], ["Ga", "3a", 0, 0, 0.4316], ["O", "3a", 0, 0, 0.0977], ["O", "3a", 0, 0, 0.3553], ["O", "3a", 0, 0, 0.5074], ["O", "3a", 0, 0, 0.9235]], "relaxed_in": "r²SCAN", "starting_structure": "a calculated one from the Materials Project"}, "ground_state": {"method": "r²SCAN", "program": "our DFT code", "energy_above_hull_meV_per_atom": 22, "magnetic_order": "none"}, "notes_on_the_results": {"notes": ["VASP then relaxed the perfect cell and two of the defect's structures in HSE06, on the same lattice. The perfect cell's atoms moved by up to 0.02 Å, which gained 0.02 eV, and the defect's structures were given the same moves beforehand. The valence-band top is the perfect cell's highest level, moved by r²SCAN's step from its k-point to the true top. The gap of 3.03 eV is HSE06's by our DFT code on r²SCAN's structure, plus the 0.02 eV by which relaxing widened it at the cell's k-point.", "With r²SCAN, VASP also relaxed the states that are stable or nearly so in a larger supercell, of 175 atoms whose images lie 12.8 Å apart, and corrected them likewise. That changed their energies by −0.01 eV at +1. HSE06 wasn't run in that cell, and its energies at those charges are given the same changes.", "As the Fermi level rises through the gap, the defect's charge goes from +1 to 0. (+1/0) is shallow: no deeper state of its electron was found, and a hydrogen-like model with a calculated band mass of 0.23 free-electron masses binds it by roughly 0.029 eV. No negative state was found to be stable in the gap.", "Counting from the valence-band top, the study from r²SCAN's energies, in HSE06's gap of 3.01 eV on r²SCAN's structure, has (+1/0) shallow, about 0.029 eV from the conduction-band bottom by a hydrogen-like model.", "At a charge of +1, it has 5 O at 1.72 to 1.82 Å, where Ga had 5 O at 1.91 to 1.97 Å.", "In HSE06 some of the charge is in a band at a charge of 0, so that state is left out.", "The defect's own relaxation in HSE06 gained 0.02 eV at +1.", "These further numbers aren't settled. A state at a charge of 0 isn't counted, since some of the charge is in a band. If it is counted, then by HSE06's own states, at +1 and 0, (+1/0) lies 0.53 eV inside the conduction band. The energy of so spread an electron depends on the cell. At its one k-point, the perfect crystal's lowest empty level lies 0.98 eV above the conduction-band bottom, and the electron gains up to 0.18 eV by exchange with itself.", "A shallow level's depth isn't the hybrid's own, since the model takes its mass and permittivity from the study in r²SCAN. HSE06 often makes so wide a gap too narrow, by a few tenths of an eV or, in the widest, by over 2 eV, so levels may lie further from one edge or both than is given, and one just inside the true gap may be missed."]}, "run_times": {"this_property": ["Our DFT code, r²SCAN single point (7 atoms, 121 k-points): 4 s on 4 vCPUs (AMD EPYC).", "Our DFT code, HSE06 single point with band energies (7 atoms, 121 k-points, bands at 3 k-points): 31 s on 16 vCPUs (AMD EPYC).", "Our DFT code, r²SCAN single point with band energies (7 atoms, 432 k-points, bands at 4 k-points): 5 s on 4 vCPUs (AMD EPYC).", "Our DFT code, r²SCAN DFPT Γ-point phonons, permittivity and Born charges with their ground state (7 atoms, 256 k-points, 256-point k-mesh for the density and further k-points of its own for the field's response): 15 s on 16 vCPUs (AMD EPYC).", "pydefect, finite-size charge corrections, 10 runs: 2 s each on 4 vCPUs (AMD EPYC), summing to 20 s.", "Its runs, timed or not, include those on the perfect crystal, and the semilocal search for the defect's structures."]}}